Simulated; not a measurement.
{"formula": "Na2CrVSe4", "space_group": "P2/m", "property": "refractive index and optical absorption", "method": {"name": "r²SCAN by independent particles, moved to HSE06's gap, without excitons, local fields, phonons or spin–orbit coupling", "program": "dft", "known_error": "We have no test on magnets, and in our tests on 54 other crystals with direct gaps over 1.2 eV, it missed the refractive index measured below the gap by 3% on average."}, "notes": ["HSE06 can open a false gap in a magnetic chalcogenide, pnictide or intermetallic compound of V, Cr, Fe, Co or Ni that is really a metal, or make a real gap far too wide: in one of our tests three times the measured one.", "The onsets share the error of HSE06's gap. In our tests on 44 magnetic insulators of 3d metals, HSE06 missed the measured gap, mostly an edge of absorption, by 0.7 eV on average, and was usually too wide.", "The remaining notes are on the crystal's structure and ground state.", "r²SCAN can choose the wrong magnetic order, or give one to a crystal that really has none."], "caution": "Some of these results are doubtful; see the notes after them.", "structure": {"cell": {"a": 6.544, "b": 3.739, "c": 7.155, "beta": 107.68}, "sites": [["Na", "1a", 0, 0, 0], ["Na", "1e", 0.5, 0.5, 0], ["Cr", "1f", 0, 0.5, 0.5], ["V", "1g", 0.5, 0, 0.5], ["Se", "2m", 0.2316, 0, 0.7048], ["Se", "2n", 0.2622, 0.5, 0.294]], "relaxed_in": "r²SCAN", "starting_structure": "a calculated one from the Alexandria database"}, "values": {"refractive_index_at_long_wavelengths": 2.99, "electronic_permittivity": 8.95, "refractive_index_at_589_nm": 2.72, "refractive_index_at_589_nm_by_polarisation": {"along b": 2.53, "nearly perpendicular to the ab plane": 2.75, "at 6° from a": 2.88}, "birefringence_at_long_wavelengths": 0.712, "birefringence_at_589_nm": 0.345, "abbe_number": null, "onset_of_direct_absorption_at_1_per_μm_eV": 1.06, "onset_above_band_gap_eV": 0.01, "onset_of_direct_absorption_at_10_per_μm_eV": 1.15, "direct_absorption_at_589_nm_per_μm": 7.5, "efficiency_of_an_ideal_solar_cell_0.5_μm_thick_by_direct_absorption_percent": 31.7}, "ground_state": {"method": "r²SCAN", "program": "dft", "energy_above_hull_meV_per_atom": 1, "magnetic_order": "ferromagnetic", "kind_of_order_is_decided_in_this_method": false}, "notes_on_the_results": {"notes": ["Every transition is moved up by 0.85 eV, which makes the least direct gap 1.05 eV, as in HSE06. That is also its band gap.", "The transition across r²SCAN's least direct gap, at Γ, is weak: its Kane energy 2|p|²/m is 0.18 eV, as a mean over polarisations. The first transition at that point whose mean Kane energy is 1 eV or more lies 2.03 eV higher. But absorption is strong just above that gap, so the transition across the least direct gap doesn't describe the edge.", "Some polarisation reaches 1 per μm at 1.05 eV, and at 1.33 eV all of them do, a spread of 0.28 eV. The first polarisation lies along b and the last perpendicular to the ab plane, 90° apart.", "Up to 8 eV, the mean ε₂, smoothed by 0.1 eV, has peaks of 6.7 at 1.2 eV and 8.4 at 5.0 eV.", "Light of 589 nm lies above the direct gap, so the index there is the real part of a complex one, which we haven't tested and which can change fast with the wavelength. The mean index rises by 0.2918 from 656 to 486 nm, for an Abbe number of 5.9, which doesn't count, since the crystal absorbs at or near those wavelengths.", "Sunlight (AM1.5G) offers 45.5 mA/cm² above the band gap of 1.05 eV, of which a film 500 nm thick on a mirror, with no reflection at its front, absorbs 45.2. With only the radiative loss of a perfect absorber with that gap, a film's efficiency would be 31.7%. That is as uncertain as the absorption near the edge.", "The shift exceeds the gap that it corrects, so the strength of the absorption near the edge is uncertain. Where that absorption is strong, the index is uncertain too, even at long wavelengths. In a magnet one shift for all transitions is crude, and those within an ion's own shell, which colour many such crystals, are missing.", "The remaining notes are on the crystal's structure and ground state.", "The magnetic order is undecided, since the lowest states are too close to rank with confidence.", "The gap depends on the order: in r²SCAN and on the same k-points, another state, with opposed spins and no net moment, has a gap that is 0.08 eV wider.", "Calculated moments can open a gap as narrow as this crystal's in one that is really a metal, as r²SCAN's do in TaSe₂, though a real gap may also be wider."]}, "run_times": {"this_property": ["HSE06 single point with band energies (8 atoms, 50 k-points, bands at 11 k-points, spin-polarised): 26 s on 16 vCPUs (AMD EPYC).", "r²SCAN single point with independent-particle optics (8 atoms, 240 k-points, 120-point k-mesh for the optics, 100 bands, k·p interpolation between the k-points, spin-polarised): 21 s on 16 vCPUs (AMD EPYC).", "r²SCAN single point with independent-particle optics (8 atoms, 240 k-points, 1 k-point for the optics, 21 empty bands, spin-polarised): 20 s on 16 vCPUs (AMD EPYC).", "Together these used 18 vCPU-minutes."]}}